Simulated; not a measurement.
{"formula": "CaRuRhC2", "space_group": "I-4m2", "property": "optical response and colour of a metal", "method": {"name": "r²SCAN", "program": "dft", "known_error": "In our tests on 21 metals, its reflectance near 633 nm missed the measured one by 4 percentage points in the median, but by 19 to 28 in copper, TiN and AuAl₂, and in an earlier test by 38 in VN."}, "notes": ["The spectrum is that of independent particles, without local fields or spin–orbit coupling. The free electrons' damping isn't calculated, but taken as 0.1 eV. The transitions between bands are smeared by 0.1 eV, and their lifetimes, which would smooth peaks and dips, are left out.", "A reflectance is a flat surface's at normal incidence, and the colour is that of its mirror reflection in daylight. They and ε are means over polarisations. The film is free-standing and has that mean ε, and the sunlight is AM1.5G. The sphere is far smaller than the wavelength, and a value for a range is a mean over photon energy. The dip is the lowest clear local minimum from 390 to 750 nm, and its place is only rough.", "The lowest plasmon is taken as the first energy at which ε₁ rises through zero with an ε₂ under 2, or under 5 if that zero is sharp. The strongest peak of energy loss can lie far higher. Over 8 eV ε₁ often grazes zero, so the plasmon can be many eV wide, and another zero could have counted. Its energy hasn't been tested against measurement."], "structure": {"cell": {"a": 3.721, "c": 10.141}, "sites": [["Ca", "2a", 0, 0, 0], ["Ru", "2c", 0, 0.5, 0.25], ["Rh", "2d", 0, 0.5, 0.75], ["C", "4e", 0, 0, 0.3392]], "relaxed_in": "r²SCAN", "starting_structure": "a guess, made by putting other elements into a known structure and scaling its cell"}, "values": {"unscreened_plasma_energy_of_free_electrons_eV": 3.83, "least_unscreened_plasma_energy_over_polarisations_eV": 3.4, "polarisation_of_plasmon_and_onset": "across c", "lowest_plasmon_eV": 12.76, "interband_onset_eV": null, "reflectance_percent": {"450 nm": 36, "550 nm": 39, "633 nm": 41, "650 nm": 41}, "permittivity_at_633_nm": {"ε1": 5.3, "ε2": 14}, "dip_in_reflectance": {"wavelength_nm": 430, "reflectance_percent": 34}, "interband_ε2": {"0.5 eV": 17, "0.75 eV": 11, "1 eV": 8.4, "1.25 eV": 8.9, "1.5 eV": 13, "2 eV": 14, "3 eV": 11, "5 eV": 8.6}, "colour_CIELAB": {"L*": 69, "a*": 1, "b*": 4, "C*": 4}, "sunlight_absorbed_by_an_opaque_piece_percent": 58, "daylight_through_a_10_nm_film_percent": 35, "width_of_hyperbolic_range_eV": 0.0, "absorption_of_a_small_sphere_in_water_um2_per_um3": {"400 to 700 nm": 14, "700 to 1350 nm": 8.0}, "mean_interband_ε2_from_800_to_2500_nm": 10}, "ground_state": {"method": "r²SCAN", "program": "dft", "energy_above_hull_meV_per_atom": 276, "magnetic_order": "none"}, "notes_on_the_results": {"notes": ["The free electrons' plasma energy is 3.83 eV (4.0 across c and 3.4 along c). The plasmon is given for light polarised across c, where the crystal conducts best. That polarisation's ε₁ first rises through zero at 0.94 eV, but with an ε₂ of 12 that is too damped to count as a plasmon. The lowest zero that is sharp, or has little loss, is the plasmon at 12.76 eV.", "Up to 8 eV, the mean ε₂ of the transitions between bands has local peaks of 18 at 0.5 eV, 15 at 1.8 eV and 11 at 5.5 eV. For light polarised across c, the ε₂ of the transitions between bands is already over 1 at 0.3 eV, the lowest energy that is looked at, so no onset is given. A clear window, in which it stays under 1 just above the plasmon, is looked for only where the plasmon lies under 5 eV.", "At 633 nm, by axis, ε is 4.7 + 19i across c and 6.5 + 5.0i along c. Depending on the polarisation, it reflects 49% across c and 26% along c, a contrast of 23 points.", "Between 0.5 and 5 eV, a small sphere of it in water absorbs with its most prominent peak at 3.70 eV, where its cross-section for each volume is 32 μm² per μm³ and ε is 0.31 + 8.9i for the polarisation that absorbs most. The sphere's plasmon needs ε₁ near −3.5 and a small ε₂.", "From 5.46 eV to 8 eV, the highest that is looked at, ε₁ is negative for one polarisation and positive for another, and that is the widest of several such stretches. But to count as hyperbolic it has to be larger in size than ε₂ in both, and no such range is 0.05 eV wide. Within that stretch it comes nearest at 7.04 eV, where ε is −2.7 + 5.0i across c and 4.4 + 5.2i along c."]}, "run_times": {"this_property": ["r²SCAN single point with independent-particle optics (5 atoms, 864 k-points, 65 bands, k·p interpolation between the k-points): 45 s on 4 vCPUs (AMD EPYC)."]}}